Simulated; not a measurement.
{"formula": "Mg6AgIn2", "space_group": "P-62m", "property": "optical response and colour of a metal", "method": {"name": "r²SCAN", "program": "dft", "known_error": "In our tests on 21 metals, its reflectance near 633 nm missed the measured one by 4 percentage points in the median, but by 19 to 28 in copper, TiN and AuAl₂, and in an earlier test by 38 in VN."}, "notes": ["The spectrum is that of independent particles, without local fields or spin–orbit coupling. The free electrons' damping isn't calculated, but taken as 0.1 eV. The transitions between bands are smeared by 0.1 eV, and their lifetimes, which would smooth peaks and dips, are left out.", "A reflectance is a flat surface's at normal incidence, and the colour is that of its mirror reflection in daylight. They and ε are means over polarisations. The film is free-standing and has that mean ε, and the sunlight is AM1.5G. The sphere is far smaller than the wavelength, and a value for a range is a mean over photon energy.", "The lowest plasmon is taken as the first energy at which ε₁ rises through zero with an ε₂ under 2, or under 5 if that zero is sharp. The strongest peak of energy loss can lie far higher. Over 8 eV ε₁ often grazes zero, so the plasmon can be many eV wide, and another zero could have counted. Its energy hasn't been tested against measurement."], "values": {"unscreened_plasma_energy_of_free_electrons_eV": 5.43, "least_unscreened_plasma_energy_over_polarisations_eV": 4.84, "polarisation_of_plasmon_and_onset": "along c", "lowest_plasmon_eV": 10.82, "interband_onset_eV": null, "reflectance_percent": {"450 nm": 81, "550 nm": 79, "633 nm": 81, "650 nm": 81}, "permittivity_at_633_nm": {"ε1": -28, "ε2": 24}, "interband_ε2": {"0.5 eV": 115, "0.75 eV": 66, "1 eV": 42, "1.25 eV": 41, "1.5 eV": 62, "2 eV": 23, "3 eV": 7.2, "5 eV": 1.4}, "plasmonic_quality_−ε1/ε2_at_633_nm": 1.1, "colour_CIELAB": {"L*": 92, "a*": 1, "b*": -1, "C*": 1}, "sunlight_absorbed_by_an_opaque_piece_percent": 21, "daylight_through_a_10_nm_film_percent": 16, "width_of_hyperbolic_range_eV": 0.0, "absorption_of_a_small_sphere_in_water_um2_per_um3": {"400 to 700 nm": 7.7, "700 to 1350 nm": 2.1}, "mean_interband_ε2_from_800_to_2500_nm": 59}, "structure": {"cell": {"a": 8.14, "c": 3.386}, "sites": [["Mg", "3f", 0.3684, 0, 0], ["Mg", "3g", 0.7278, 0, 0.5], ["Ag", "1a", 0, 0, 0], ["In", "2d", "1/3", "2/3", 0.5]], "relaxed_in": "r²SCAN", "starting_structure": "a calculated one from the Alexandria database"}, "ground_state": {"method": "r²SCAN", "program": "dft", "energy_above_hull_meV_per_atom": 0, "magnetic_order": "none"}, "notes_on_the_results": {"notes": ["The free electrons' plasma energy is 5.43 eV (4.8 across c and 6.5 along c). The plasmon is given for light polarised along c, where the crystal conducts best. With the transitions between bands, the lowest plasmon lies at 10.82 eV, where that polarisation's ε₁ rises through zero and ε₂, with the free electrons' part, is 0.31.", "Up to 8 eV, the mean ε₂ of the transitions between bands has a local peak of 64 at 1.4 eV. For light polarised along c, the ε₂ of the transitions between bands is already over 1 at 0.3 eV, the lowest energy that is looked at, so no onset is given. A clear window, in which it stays under 1 just above the plasmon, is looked for only where the plasmon lies under 5 eV.", "At 633 nm, depending on the polarisation, it reflects 79% across c and 86% along c, a contrast of 7 points.", "The absorption of a small sphere of it in water has no strong, clear peak between 0.5 and 5 eV, but rises to 218 μm² per μm³ by 5 eV. The sphere's plasmon needs ε₁ near −3.5 and a small ε₂.", "From 1.06 eV to 1.45 eV, ε₁ is negative for one polarisation and positive for another. But to count as hyperbolic it has to be larger in size than ε₂ in both, and no such range is 0.05 eV wide. Within that stretch it comes nearest at 1.28 eV, where ε is 22 + 48i across c and −61 + 38i along c."]}, "run_times": {"this_property": ["r²SCAN single point with independent-particle optics (9 atoms, 351 k-points, 111 bands, k·p interpolation between the k-points): 71 s on 4 vCPUs (AMD EPYC)."]}}